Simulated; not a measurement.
{"formula": "BaAl4Te7", "space_group": "Pc", "property": "band gap under pressure", "method": {"name": "r²SCAN+rVV10, from cells of slightly less and more volume with the shape and atoms relaxed, at 0 K", "program": "dft", "known_error": "In our tests of r²SCAN on nine mostly stiff crystals without moments, the gap's dE/d ln V was on average 1.0 eV from the measured one and its dE/dP 7 meV per GPa, though a soft crystal's error per GPa can be many times that."}, "notes": ["The slopes leave out spin–orbit coupling, which can change them.", "The remaining notes are on the crystal's structure and ground state.", "The gap in r²SCAN+rVV10 is typically 20 to 30% too narrow, by our tests.", "With spin–orbit coupling a gap in r²SCAN+rVV10 is usually too narrow, so it needn't be nearer the real one than the gap without."], "caution": "The crystal's structure or ground state is in some doubt; see the notes after the results.", "structure": {"cell": {"a": 8.322, "b": 7.109, "c": 15.962, "beta": 121.34}, "sites": [["Ba", "2a", 0, 0.1745, 0], ["Al", "2a", 0.0797, 0.3385, 0.3267], ["Al", "2a", 0.33, 0.1393, 0.8243], ["Al", "2a", 0.5588, 0.3281, 0.308], ["Al", "2a", 0.5788, 0.487, 0.0493], ["Te", "2a", 0.0012, 0.0114, 0.78], ["Te", "2a", 0.2392, 0.4859, 0.7427], ["Te", "2a", 0.2533, 0.3973, 0.5125], ["Te", "2a", 0.4503, 0.0096, 0.2171], ["Te", "2a", 0.5817, 0.1333, 0.0108], ["Te", "2a", 0.7528, 0.4773, 0.7466], ["Te", "2a", 0.7918, 0.3413, 0.4964]], "relaxed_in": "r²SCAN+rVV10", "starting_structure": "a calculated one from the Open Quantum Materials Database"}, "values": {"gap_slope_with_pressure_meV_per_GPa": -42.9, "gap_slope_with_log_volume_eV": 1.17, "least_direct_gap_slope_with_log_volume_eV": 1.17, "hydrostatic_bulk_modulus_GPa": 27.3}, "ground_state": {"method": "r²SCAN+rVV10", "program": "dft", "energy_above_hull_meV_per_atom": 28, "band_gap_eV": 2.05, "band_gap_with_spin_orbit_eV": 1.87, "magnetic_order": "none"}, "notes_on_the_results": {"notes": ["With 2% less and more volume (steps of 0.02 in ln V), and the shape and atoms relaxed, the pressure changes by +0.58 and −0.51 GPa, which is a bulk modulus of 27.3 GPa. Each 1% of volume changes a by 0.26%, b by 0.34% and c by 0.37%, and the angles too.", "The r²SCAN+rVV10 gap changes by −25 meV when squeezed and by +22 meV when stretched, so dE/d ln V is 1.17 eV and dE/dP is −42.9 meV per GPa.", "The gap stays direct, so the least direct gap has nearly the same slope.", "The remaining notes are on the crystal's structure and ground state.", "The ground state's band edges weren't searched for again with spin–orbit coupling, so its gap with that may be too wide."]}, "run_times": {"this_property": ["r²SCAN+rVV10 relaxation in a fixed cell, 7 runs (24 atoms, 48 k-points): from 76 s (3 steps) to 2.2 min (5 steps) on 16 vCPUs (Intel Xeon), summing to 12 min.", "r²SCAN+rVV10 single point with band energies, 3 runs (24 atoms, 18 k-points, bands at 21 k-points): 28 to 49 s each on 16 vCPUs (Intel Xeon), summing to 1.9 min.", "Together these used 3.6 vCPU-hours."]}}